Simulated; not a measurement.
{"step": "Ru(cyclo[C(CHCH3)CHCHCHCH])* → Ru* + cyclo[C(CHCH3)CHCHCHCH]*", "covered_by": "Si*, 12 in the cell, or 12.3 a nm²", "face": "CsCl-type RuSi(110)", "about": "Part of a network of reactions for the thermal atomic layer deposition of RuSi on itself. The slab was cut from the crystal at rev-vdW-DF2's lattice (a = 2.931 Å), and is 6.3 Å thick, with its lowest 50% of atoms held and Ru and Si outermost. In rev-vdW-DF2 it had the lowest surface energy of 8 endings of 5 low-index faces that aren't polar, each in its smallest cell, at chemical potentials midway between those of the film's equilibria with its two neighbouring solids. In rev-vdW-DF2's tests of this slab with Cl, CO and an adatom, a finer k-mesh than the energies' moved an energy of adsorption by up to 0.03 eV (1.5%), a wider cell (where the site was the same) by 0.02 eV (1.1%), and more held layers by 0.04 eV (2.2%), where the percentages are of those energies' mean size. The film is taken to be this form of the crystal, though it may grow in another, or be amorphous.", "method": "Plane-wave PAW DFT in our DFT code. rev-vdW-DF2 made the structures and vibrations, from starts that learned potentials proposed, and r²SCAN+rVV10, optB88-vdW and RPBE are single points on those structures. optB88-vdW is close kin to rev-vdW-DF2, so their agreement shows little. RPBE has no dispersion, so it binds large fragments too weakly, to the slab and to each other. A star marks what is adsorbed. Energies are electronic, with no zero-point energy unless they say so. PET-MAD ran with D3 dispersion. The slab is Ru32Si32, with its lowest 32 atoms held, in a cell of 0.97 nm² by 25 Å, with a dipole correction. Its k-mesh is 2×2 shifted for structures and 3×3 for energies, which are extrapolated from a Gaussian smearing of 0.2 eV. Each energy had a search for lower electronic states. rev-vdW-DF2's also tested for a magnet, and the other methods have spin only where it found one. In a bond or a structure the slab's atoms are marked (s) and the layer's (l), and z is from the slab's highest atom under the layer alone. Atoms count as bonded within 1.22 times the sum of their covalent radii plus 0.1 Å, and hollows of different stacking aren't told apart. Wavenumbers are with the slab held still, so by the reduced mass the stretch of a bond to one of its atoms is too low, by up to about half where that atom is much the lighter. The layer is held still too, so the stretch of a heavy atom's bond to one of its light atoms can be several times too low. The layer serves as the surface. Its atoms stay near their places in the lowest arrangement found in which all touch the slab, and none of the slab's moves by over about 1.8 Å. Each energy is taken against that layer alone. Whatever the equation names is added to the whole layer. Whether such a layer would form, or last at a process's temperature, isn't tested here. Each reactant and product is at its lowest found, in a cell of its own with the whole layer.", "the_layer_alone_in_rev-vdW-DF2": {"copies_by_their_bonds": {"Si to 1 Ru and 1 Si": 8, "Si to 2 Ru and 1 Si": 3, "Si to 1 Ru": 1}, "contacts_of_bonding_length_between_copies": {"Si–Si": 17}}, "search": "The learned potential PET-MAD began 32 scans, and refined the lowest. DFT tried 2 of its lowest paths, and a lower one may exist. Moves between sites are taken to be faster than the step.", "known_errors": ["Against 15 barriers of small molecules on Ru, Rh, Ir and NiAl, derived from measurements (three are those of functionals that match molecular beams, one of them RPBE), the mean absolute error was 0.41 eV (46% of the mean size) in rev-vdW-DF2, 0.50 (55%) in r²SCAN+rVV10, 0.35 (39%) in optB88-vdW and 0.16 (18%) in RPBE. On average rev-vdW-DF2 put the 7 from the gas 0.56 eV (77%) too low, the 5 splittings on the surface 0.29 eV (31%) too low and the 3 recombinations 0.28 eV (22%) too high. In rev-vdW-DF2, 29 differences between them of over 0.2 eV (0.87 on average) were 58% off, and 86% had the right sign. So rev-vdW-DF2 missed our pass mark (0.2 eV and 25%, with differences under 50% off and 85% right in sign). RPBE met it. Trends between faces are barely tested. No measured case had a halogen, a precursor or a large ligand, or was on Mo or a silicide.", "In all 26 whole reactions that were checked against tabulated enthalpies (of metal halides, carbonyls and RuO₄), all four methods put the way from the gaseous precursor to the film too far uphill, by a mean 1.6 to 1.9 eV a molecule (47% to 57% of the mean size). Their spread doesn't show this error, and how it's shared among the steps is unknown.", "That check is of clean faces. Among spectators only two values were checked, water's binding among O on Ru and CO's barrier to burning among O on Rh (with 0.44 of a layer, against the measured 0.5), and the mean absolute error was 0.18 eV (20% of the mean size) in rev-vdW-DF2, 0.33 (37%) in r²SCAN+rVV10, 0.18 (21%) in optB88-vdW and 0.27 (30%) in RPBE. These are too few for a pass.", "A lower arrangement may exist. A fragment that is no step's reactant has seldom had such a start.", "Of 161 random states and tops on covered faces, a search twice as long from another seed found one lower by over 0.1 eV for 29 (18%), by 1.12 eV at most, and only a higher one for 25. It found one for 1 of the 2 that had none.", "In 14 random cases with no spin in the narrower cells, VASP's r²SCAN+rVV10 gave the saddles' heights over their two ends within 0.008 eV of this program's on average (1.0% of their mean size), and 0.04 eV at worst."], "outcome": "The top is a saddle that was converged on DFT's forces, with a negative curvature along its mode. DFT relaxations from its two sides gave the structures before and after it. Those could stop at 0.05 eV/Å, so either may be a shelf and no true minimum.", "top_above_the_reactants_eV": {"covered": {"optB88-vdW": 1.5, "RPBE": 1.02}, "clean": {"rev-vdW-DF2": 2.03, "r²SCAN+rVV10": 2.04, "optB88-vdW": 1.94, "RPBE": 2.21}}, "top_above_the_products_eV": {"covered": {"r²SCAN+rVV10": 1.49, "optB88-vdW": 1.48, "RPBE": 0.99}, "clean": {"rev-vdW-DF2": 0.61, "r²SCAN+rVV10": 0.66, "optB88-vdW": 0.56, "RPBE": 0.71}}, "reaction_energy_eV": {"covered": {"rev-vdW-DF2": -0.04, "r²SCAN+rVV10": -0.18, "optB88-vdW": 0.02, "RPBE": 0.03, "range": "0.21 eV, of values near zero (0.20 eV without RPBE)", "signs": "too near zero to tell"}, "clean": {"rev-vdW-DF2": 1.42, "r²SCAN+rVV10": 1.38, "optB88-vdW": 1.38, "RPBE": 1.5}}, "rise_of_the_top_from_the_clean_face_eV": {"r²SCAN+rVV10": -1.39, "optB88-vdW": -1.2, "RPBE": -1.78, "signs": "agree"}, "rates": {"about": "By transition-state theory, at kT/h over the highest in free energy of the top and the two sides, with no tunnelling, diffusion or count of equivalent paths. Where two fragments meet, a constant is per site, and is to be multiplied by both coverages. The adsorbate's atoms vibrate harmonically on a rigid slab, with imaginary modes and those under 50 cm⁻¹ raised to that, which understates the entropy of what is loosely bound. They leave out the layer's own vibrations and the entropy of its arrangements.", "°C": [200, 300, 400], "forward": {"rev-vdW-DF2_zero_point_change_to_the_top_eV": -0.06, "rev-vdW-DF2_prefactor_over_the_top_at_300_°C_per_s": "4.8e+13", "log10_rate_constant_per_s": {"rev-vdW-DF2": [0.2, 2.6, 4.3], "r²SCAN+rVV10": [0.3, 2.7, 4.4], "optB88-vdW": [-1.8, 1.0, 3.0], "RPBE": [3.4, 5.3, 6.6], "range": [5.2, 4.3, 3.6], "range_without_RPBE": [2.1, 1.7, 1.4]}}, "backward": {"rev-vdW-DF2_zero_point_change_to_the_top_eV": -0.04, "rev-vdW-DF2_prefactor_over_the_top_at_300_°C_per_s": "1.8e+13", "log10_rate_constant_per_s": {"rev-vdW-DF2": [-0.9, 1.6, 3.4], "r²SCAN+rVV10": [-2.3, 0.4, 2.4], "optB88-vdW": [-2.2, 0.5, 2.5], "RPBE": [3.0, 4.8, 6.1], "range": [5.3, 4.4, 3.7], "range_without_RPBE": [1.4, 1.2, 1.0]}}}, "in_rev-vdW-DF2": {"apart": {"Ru(cyclo[C(CHCH3)CHCHCHCH])*": "Ru to 1 Ru and 3 Si; C to 1 Si", "Ru*": "Ru to 2 Ru and 6 Si", "cyclo[C(CHCH3)CHCHCHCH]*": "C to 1 Si (×2)"}, "along_the_path": {"before": {"eV_against_the_top_on_the_structures_mesh": -0.71, "parting_Ru1–C6_Å": 2.27, "bonded": "Ru to 2 Ru and 6 Si; C to 1 Si"}, "top": {"eV_against_the_top_on_the_structures_mesh": 0.0, "parting_Ru1–C6_Å": 2.92, "bonded": "Ru to 2 Ru and 5 Si; C to 1 Si (×2)"}, "after": {"eV_against_the_top_on_the_structures_mesh": -0.94, "parting_Ru1–C6_Å": 3.78, "bonded": "Ru to 2 Ru and 6 Si; C to 1 Si (×2)"}}, "at_the_top": {"bonds_to_the_slab_Å": {"Ru1–Si(l)": [2.38, 2.4, 2.41, 2.42], "Ru1–Si(s)": [2.38], "Ru1–Ru(s)": [2.86, 2.94], "C6–Si(l)": [2.08], "C8–Si(l)": [2.11]}, "own_bonds_Å": {"C2–C6": 1.51, "C6–C8": 1.48, "C8–C9": 1.45, "C9–C11": 1.39, "C11–C13": 1.43, "C8–C15": 1.45, "C13–C15": 1.39}, "bader_charge_e": -1.41, "bader_charges_e": {"Ru1": -0.68, "C2": 0.04, "C6": -0.34, "C8": -0.31, "C9": -0.08, "C11": -0.04, "C13": -0.06, "C15": -0.09}, "work_function_eV": {"the_layer_alone": 4.5, "with_it": 4.49}, "wavenumbers_cm-1": "67i 47 67 90 139 157 188 192 200 211 237 249 395 425 565 577 621 690 717 814 823 864 882 892 956 1017 1028 1040 1048 1069 1185 1241 1290 1331 1341 1357 1413 1425 1436 1456 2907 2981 3019 3043 3102 3116 3124 3137", "structure_Å": "Ru1 0.00 0.00 2.15; C2 -1.00 -0.55 5.40; H3 -1.89 -1.08 5.04; H4 -1.09 -0.47 6.50; H5 -0.12 -1.17 5.15; C6 -0.87 0.84 4.81; H7 0.12 1.29 4.93; C8 -1.97 1.79 5.08; C9 -3.37 1.47 5.27; H10 -3.80 0.47 5.27; C11 -4.05 2.67 5.47; H12 -5.12 2.77 5.65; C13 -3.12 3.75 5.40; H14 -3.36 4.80 5.53; C15 -1.85 3.23 5.17; H16 -0.91 3.78 5.10; Si(s) 0.79 -0.75 0.03; Ru(s) -1.91 -0.68 0.01; Ru(s) -0.25 1.74 -0.11; Si(l) 1.05 2.17 1.94; Si(l) -1.76 1.39 3.01; Si(l) 0.42 -2.37 2.14; Si(l) 2.37 0.14 2.10"}}, "doubts": ["Some of these results are doubtful; see the notes after them."], "notes_on_the_results": {"doubts": ["Ru(cyclo[C(CHCH3)CHCHCHCH])* moves an atom of the slab or the layer by 0.91 Å, so it doesn't simply lie on the face as that was cut.", "Ru* moves an atom of the slab or the layer by 0.83 Å, so it doesn't simply lie on the face as that was cut.", "The top moves an atom of the slab or the layer by 1.23 Å, so it doesn't simply lie on the face as that was cut."]}, "run_times": ["a search for a fragment's layers with the learned potential PET-MAD (84 atoms): 1,604 s on 16 vCPUs (AMD EPYC).", "anneals by molecular dynamics, and relaxations with a learned potential, and not DFT (76 atoms): 107 s on one shared H100.", "relaxations with a learned potential, and not DFT (76 atoms): 1 s on one shared H100.", "rev-vdW-DF2 relaxation of a slab in our DFT code, 5 runs (76 atoms): 33 to 111 s each on 16 vCPUs (AMD EPYC, Intel Xeon).", "rev-vdW-DF2 single point on a slab in our DFT code, with a search for lower electronic states, 4 runs (76 to 92 atoms): 64 to 217 s each on 16 vCPUs (AMD EPYC, Intel Xeon).", "a search for a fragment's poses with the learned potential PET-MAD (92 atoms): 1,530 s on 16 vCPUs (Intel Xeon).", "a search for a step's saddles with the learned potential PET-MAD (92 atoms): 2,249 s on 16 vCPUs (Intel Xeon).", "rev-vdW-DF2 search for a saddle and its ends in our DFT code, with the learned potential PET-MAD choosing the steps (92 atoms): 1,187 s on 16 vCPUs (AMD EPYC).", "r²SCAN+rVV10 single point on a slab in our DFT code, with a search for lower electronic states, 2 runs (76 to 92 atoms): 120 to 123 s each on 16 vCPUs (AMD EPYC, Intel Xeon).", "optB88-vdW single point on a slab in our DFT code, with a search for lower electronic states, 2 runs (76 to 92 atoms): 27 to 78 s each on 16 vCPUs (AMD EPYC, Intel Xeon).", "RPBE single point on a slab in our DFT code, with a search for lower electronic states, 2 runs (76 to 92 atoms): 32 to 57 s each on 16 vCPUs (AMD EPYC, Intel Xeon).", "rev-vdW-DF2 force constants of an adsorbate by finite differences in our DFT code, 3 runs (92 atoms): 499 to 715 s each on 16 vCPUs (AMD EPYC, Intel Xeon)."]}